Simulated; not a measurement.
{"formula": "Fe2Co2NiIrAl2", "space_group": "P-4m2", "property": "relaxed structure and formation energy", "method": {"name": "r²SCAN", "program": "dft", "known_error": "On magnetic metals in our tests, it missed measured formation enthalpies by 0.08 eV per atom and volumes by 2% on average. Its competing phases and elements may have used any of our builds. Put on one zero, their energies agreed within 0.13 meV per atom in nine of ten, but about one magnetic run in fifty ended in another state."}, "notes": ["A learned potential took the relaxation's first steps, and DFT finished it. No distortion of lower symmetry was looked for, except any that an order of spins or orbitals brings, so the crystal may be unstable against one.", "The values with spin–orbit coupling rest on a further run, with no atom moved and the spins started along c. All the others leave it out.", "The hull is built from a list of measured and predicted phases of these elements, in the same method. Most of those were relaxed by a learned potential and then loosely by DFT, which in a few left the potential's cell as it was.", "In our tests the cohesive energies of 22 transition metals missed by 0.4 eV per atom on average, and a compound carries its elements' errors in proportion.", "The states at the Fermi level are averaged over about 0.1 eV.", "A label such as Co1 counts that element's sites, in the structure's order.", "Our list of phases has no other structure of this formula, so none was compared.", "r²SCAN puts the magnetic metals Cr, Fe and Co too low in energy beside many of their compounds, so one that has been made can seem unstable, most of all where that element is among its competing phases. In our tests, the formation energies of CoSb, Co₂P, Zr₂Co, HfCo₂, FeGe, FeSi and Cr₃Si lay about 0.1 to 0.2 eV per atom above measured ones, but those of Pt's alloys with Cr or Fe (CrPt₃, FePt, FePt₃ and Fe₃Pt) lay about as far below.", "r²SCAN can give a metal moments that are too large, or that the real one lacks, and can choose the wrong order."], "structure": {"cell": {"a": 4.105, "c": 5.802}, "sites": [["Fe", "2g", 0, 0.5, 0.2416], ["Co", "1a", 0, 0, 0], ["Co", "1c", 0.5, 0.5, 0.5], ["Ni", "1b", 0.5, 0.5, 0], ["Ir", "1d", 0, 0, 0.5], ["Al", "2g", 0, 0.5, 0.7557]], "relaxed_in": "r²SCAN", "before_relaxation": {"source": "a calculated one from the Open Quantum Materials Database", "space_group": "P-4m2", "cell": {"a": 4.101, "c": 5.784}, "sites": [["Fe", "2g", 0, 0.5, 0.239], ["Co", "1a", 0, 0, 0], ["Co", "1c", 0.5, 0.5, 0.5], ["Ni", "1b", 0.5, 0.5, 0], ["Ir", "1d", 0, 0, 0.5], ["Al", "2g", 0, 0.5, 0.7588]]}}, "values": {"formation_energy_eV_per_atom": -0.459, "energy_above_hull_meV_per_atom": 79, "cohesive_energy_eV_per_atom": 5.18, "band_gap_eV": 0.0, "states_at_fermi_level_per_eV_per_atom": 0.37, "unenhanced_sommerfeld_coefficient_mJ_per_K2_per_mol_of_atoms": 0.88, "density_g_per_cm3": 9.08, "volume_Å3_per_atom": 12.22, "magnetic_order": "ferromagnetic", "kind_of_order_is_decided_in_this_method": true, "net_moment_μB_per_formula_unit": 10.49, "formation_energy_with_spin_orbit_eV_per_atom": -0.455, "band_gap_with_spin_orbit_eV": 0.0, "states_at_fermi_level_with_spin_orbit_per_eV_per_atom": 0.39, "dimensions_of_bonding": 3, "is_polar": false, "nearest_neighbours_Å": {"Co–Al": 2.49, "Fe–Co": 2.49, "Fe–Ni": 2.49, "Ir–Al": 2.53}, "neighbours": {"Fe": "4 Co (2 at 2.49 and 2 at 2.54 Å), 2 Ni at 2.49 Å, 2 Ir at 2.54 Å and 6 Al (1 at 2.82, 4 at 2.90 and 1 at 2.98 Å)", "Co1": "4 Fe at 2.49 Å, 4 Al at 2.49 Å, 2 Ir at 2.90 Å and 4 Ni at 2.90 Å", "Co2": "4 Al at 2.53 Å, 4 Fe at 2.54 Å, 2 Ni at 2.90 Å and 4 Ir at 2.90 Å", "Ni": "4 Fe at 2.49 Å, 4 Al at 2.49 Å and 6 Co at 2.90 Å", "Ir": "4 Al at 2.53 Å, 4 Fe at 2.54 Å and 6 Co at 2.90 Å", "Al": "4 Co (2 at 2.49 and 2 at 2.53 Å), 2 Ni at 2.49 Å, 2 Ir at 2.53 Å and 6 Fe (1 at 2.82, 4 at 2.90 and 1 at 2.98 Å)"}, "lowest_mixture_of_other_formulas": [{"formula": "FeCo", "space_group": "Pm-3m", "share_of_atoms": 0.5, "formation_energy_eV_per_atom": -0.219, "structure_is_from": "the Materials Project"}, {"formula": "IrAl", "space_group": "Pm-3m", "share_of_atoms": 0.25, "formation_energy_eV_per_atom": -1.037, "structure_is_from": "the Materials Project"}, {"formula": "NiAl", "space_group": "Pm-3m", "share_of_atoms": 0.25, "formation_energy_eV_per_atom": -0.676, "structure_is_from": "the Materials Project"}], "energy_above_that_mixture_meV_per_atom": 79}, "notes_on_the_results": {"notes": ["The formation energy is relative to ferromagnetic bcc Fe, ferromagnetic fcc Co (lower in r²SCAN than its usual form), ferromagnetic fcc Ni, fcc Ir and fcc Al."]}, "run_times": {"relaxation_and_ground_state": ["The learned potential PET-OMat, first guess at the structure, which DFT may not use (8 atoms): 9 s on 4 vCPUs (AMD EPYC).", "r²SCAN single point, 12 runs (8 atoms): from 14 s (360 k-points, light settings) to 53 s (864 k-points, spin-polarised) on 4 vCPUs (Intel Xeon), summing to 6.0 min.", "r²SCAN single point, 7 runs (spin-polarised): from 8 s (16 atoms, 196 k-points, light settings) to 36 s (16 atoms, 432 k-points) on 16 vCPUs, summing to 2.1 min.", "r²SCAN relaxation, 3 runs (spin-polarised): from 11 s (8 atoms, 392 k-points, 6 steps) to 58 s (16 atoms, 196 k-points, 6 steps) on 16 vCPUs, summing to 88 s.", "r²SCAN single point with band energies (8 atoms, 864 k-points, bands at 205 k-points, spin-polarised): 14 s on 16 vCPUs (AMD EPYC).", "r²SCAN single point with band energies (8 atoms, 864 k-points, bands at 6 k-points, spin-polarised): 72 s on 4 vCPUs (Intel Xeon).", "r²SCAN single point with density of states (8 atoms, 245 k-points, 1,960-point k-mesh for the density of states, spin-polarised): 12 s on 16 vCPUs (AMD EPYC).", "r²SCAN+SOC single point with density of states (8 atoms, 245 k-points, 1,960-point k-mesh for the density of states): 34 s on 16 vCPUs (Intel Xeon).", "Together these used 1.7 vCPU-hours."]}}